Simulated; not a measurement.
{"formula": "CaB12H12", "space_group": "C2/c", "property": "large polarons", "method": {"name": "r²SCAN, by Fröhlich's model and Feynman's solution of it, from the band masses, the Born charges and the vibrations at Γ", "program": "dft", "known_error": "In our tests on six simple semiconductors and halides, the electrons' coupling lay within 20% of the value that follows from measurements in five (listed by Devreese, arXiv:cond-mat/0004497) and was half of it in CuCl (whose measured phonon we took from memory), and holes, edges of d or f bands and compounds of Pb, Bi or Po weren't tested."}, "notes": ["Masses are in electron masses, at the polar phonons' energy from each band edge, and α is the Fröhlich coupling. The model leaves out short-range forces, which can trap a carrier whatever its α.", "Here k is in the reciprocal vectors of the cell that is given.", "The remaining notes are on the crystal's structure and ground state.", "The gap in r²SCAN is typically 20 to 30% too narrow, by our tests."], "caution": "Some of these results are doubtful; see the notes after them.", "structure": {"cell": {"a": 6.923, "b": 12.484, "c": 10.692, "beta": 90.61}, "sites": [["Ca", "4e", 0, 0.1703, 0.25], ["B", "8f", 0.0371, 0.163, 0.9066], ["B", "8f", 0.083, 0.0486, 0.8133], ["B", "8f", 0.0837, 0.2783, 0.8137], ["B", "8f", 0.1558, 0.2337, 0.6639], ["B", "8f", 0.1586, 0.0917, 0.6622], ["B", "8f", 0.2306, 0.163, 0.7995], ["H", "8f", 0.0679, 0.1628, 0.0167], ["H", "8f", 0.1055, 0.3378, 0.1625], ["H", "8f", 0.1448, 0.3599, 0.8573], ["H", "8f", 0.1481, 0.0309, 0.3612], ["H", "8f", 0.2297, 0.4575, 0.3987], ["H", "8f", 0.2347, 0.2155, 0.3988]], "relaxed_in": "r²SCAN", "starting_structure": "a calculated one from the Materials Project"}, "values": {"electron_frohlich_coupling": 2.91, "electron_polaron_binding_meV": 74, "electron_polaron_mass_m_e": 1.3, "hole_frohlich_coupling": null, "hole_polaron_binding_meV": null, "hole_polaron_mass_m_e": null, "mean_longitudinal_polar_phonon_meV": 24}, "ground_state": {"method": "r²SCAN", "program": "dft", "energy_above_hull_meV_per_atom": 0, "magnetic_order": "none"}, "notes_on_the_results": {"notes": ["ε∞ is 3.08 and ε₀ is 5.62, and 1/ε∞ − 1/ε₀, as a mean over directions, is 0.140. The longitudinal polar modes that screen most lie between 13 and 28 meV.", "Electrons, at Γ: the conductivity mass is 0.67, and α uses ⟨√m⟩² = 0.68. Summed over the polar modes, α is 2.91, and with a mean phonon of 24 meV the length √(ħ/2mω) is 15.2 Å. The polaron is bound by 73.5 meV, and its mass is 1.3.", "Holes, at a point near k = (0.17, 0, −0.06): the conductivity mass is 3.6, and α uses ⟨√m⟩² = 3.1. Summed over the polar modes, α is 6.24, and with a mean phonon of 24 meV the length √(ħ/2mω) is 7.1 Å. The polaron is bound by 170 meV, and its mass is 32. The polaron's binding and mass are unsure, since so strongly coupled a carrier may well trap itself and hop, which a large polaron's model doesn't describe. None of these numbers for the holes counts as a value, since in r²SCAN another valley at the zone-boundary point k = (0, 1, 0), or a flat stretch of the band, lies within 0.05 eV of their edge, and the model leaves that out.", "The lowest vibration at Γ, at 50 cm⁻¹, is too near zero to tell whether the crystal would distort."]}, "run_times": {"this_property": ["r²SCAN DFPT Γ-point phonons, permittivity and Born charges with their ground state (50 atoms, 24 k-points, further k-points of its own for the field's response): 82 s on 16 vCPUs (AMD EPYC).", "r²SCAN single point with band energies, 5 runs (50 atoms, 24 k-points): from 8 s (bands at 8 k-points) to 22 s (bands at 196 k-points) on 16 vCPUs, summing to 62 s.", "Together these used 38 vCPU-minutes."]}}